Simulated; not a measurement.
{"formula": "Sr3SiO5", "space_group": "P4/ncc", "property": "core-level binding energy in X-ray photoemission", "of": {"line": "Si 2p3/2"}, "method": {"name": "HSE06 without the valence electrons' spin–orbit coupling, with a core electron taken out of one atom in a supercell of 72 atoms, and the valence electrons relaxed (ΔSCF)", "program": "dft", "known_error": "In our tests without moments, this calculation in HSE06 missed 25 measured lines of B to Ti by 0.45 eV on average, mostly on the low side."}, "notes": ["The hole leaves the supercell charged. The DFT code adds 0.63 eV for its periodic images, with the electrons' permittivity of 3.2 that it gives in r²SCAN.", "Counted from the valence band's top, an energy tells as much of that top as of the atom's charge, and a spectrum that is counted from the Fermi level would lie higher.", "The energies are the calculation's own, with no measured line to set their scale. In the supercell, the DFT code's search for a lower state of the electrons was off. Satellites, vibrations and surfaces are left out.", "The remaining notes are on the crystal's structure and ground state.", "The gap in r²SCAN is typically 20 to 30% too narrow, by our tests."], "caution": "The crystal's structure or ground state is in some doubt; see the notes after the results.", "values": {"binding_energy_from_the_valence_band_top_eV": 98.82, "counted_from": "the valence band's top"}, "structure": {"origin_choice": 2, "cell": {"a": 6.956, "c": 10.788}, "sites": [["Sr", "4c", 0.25, 0.25, 0.0088], ["Sr", "8f", 0.0614, 0.9386, 0.25], ["Si", "4b", 0.75, 0.25, 0], ["O", "4c", 0.25, 0.25, 0.2798], ["O", "16g", 0.0911, 0.6521, 0.4079]], "relaxed_in": "r²SCAN", "starting_structure": "a measured one from the Crystallography Open Database"}, "ground_state": {"method": "r²SCAN", "program": "dft", "energy_above_hull_meV_per_atom": 6, "magnetic_order": "none"}, "notes_on_the_results": {"notes": ["The same calculation in plain r²SCAN gives 101.31 eV. Part of that difference is the core's own, and alike in all of the element's crystals.", "The remaining notes are on the crystal's structure and ground state.", "Learned potentials relaxed some other structures of this formula and put them higher, and DFT didn't calculate them, so one may still be lower."]}, "run_times": {"this_property": ["HSE06 single point (36 atoms, 8 k-points): 35 s on 16 vCPUs (AMD EPYC).", "r²SCAN DFPT permittivity and Born charges with their ground state (36 atoms, 36 k-points): 4.0 min on 16 vCPUs (Intel Xeon).", "pydefect, image-charge correction: 2 s on 4 vCPUs (Intel Xeon).", "HSE06 ΔSCF core-level binding energy from a ground state and a spin-polarised core-hole run (72 atoms, 4 k-points): 4.6 min on 32 vCPUs (AMD EPYC).", "r²SCAN single point (36 atoms, 8 k-points): 10 s on 4 vCPUs (AMD EPYC).", "r²SCAN ΔSCF core-level binding energy from a ground state and a spin-polarised core-hole run (72 atoms, 4 k-points): 29 s on 16 vCPUs (AMD EPYC).", "Together these used 3.8 vCPU-hours."]}}